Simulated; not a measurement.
{"formula": "Co2RhIr9", "space_group": "P4/mmm", "property": "plasma frequency and Fermi velocity", "method": {"name": "r²SCAN", "program": "The DFT code and BoltzTraP2 26.3.1", "known_error": "In our tests on 28 metals, its plasma frequencies missed the measured ones by 13% in the median and were mostly too high, most of all in the magnets Fe and FeSn, at 1.7 and 2.6 times the measured."}, "notes": ["BoltzTraP2 interpolated the bands from 14178 irreducible k-points. The sums over the Fermi surface are at 300 K, without spin–orbit coupling. The plasma frequency is Drude's, unscreened. All electrons are taken to have one mean free path λ, which isn't calculated. Correlations that make electrons heavier are left out.", "These are the figures of the magnetic order that is given, and can change much with that order.", "The remaining notes are on the crystal's structure and ground state.", "r²SCAN puts the magnetic metals Cr, Fe and Co too low in energy beside many of their compounds, so one that has been made can seem unstable, most of all where that element is among its competing phases.", "r²SCAN can give a metal moments that are too large, or that the real one lacks, and can choose the wrong order."], "values": {"plasma_frequency_eV": 4.35, "rms_fermi_velocity_1e5_m_per_s": 3.32, "resistivity_times_mean_free_path_1e-16_ohm_m2": 9.71, "lowest_plasma_frequency_eV": 4.03, "highest_plasma_frequency_eV": 4.49, "resistivity_times_mean_free_path_along_best_axis_1e-16_ohm_m2": 9.27, "resistivity_times_mean_free_path_along_worst_axis_1e-16_ohm_m2": 10.7}, "structure": {"cell": {"a": 3.802, "c": 11.389}, "sites": [["Co", "2g", 0, 0, 0.3351], ["Rh", "1a", 0, 0, 0], ["Ir", "1c", 0.5, 0.5, 0], ["Ir", "2e", 0, 0.5, 0.5], ["Ir", "2h", 0.5, 0.5, 0.3344], ["Ir", "4i", 0, 0.5, 0.169]], "relaxed_in": "r²SCAN", "starting_structure": "a calculated one from the Alexandria database"}, "ground_state": {"method": "r²SCAN", "program": "dft", "energy_above_hull_meV_per_atom": 35, "magnetic_order": "antiferromagnetic"}, "notes_on_the_results": {"notes": ["The plasma frequency is 4.49 eV in the ab plane and 4.03 along c, with a root mean square of 4.35. On their own k-mesh, these sums have 0.90 states per eV and atom at the Fermi level.", "The resistivity times λ is 9.27 × 10⁻¹⁶ Ω m² in the ab plane and 10.7 along c, with a harmonic mean of 9.71."]}, "run_times": {"this_property": ["r²SCAN single point with band energies, 106 runs (24 atoms, 320 k-points, spin-polarised): from 96 s (bands at 160 k-points) to 6.9 min (bands at 245 k-points) on 16 vCPUs, summing to 6.4 h.", "BoltzTraP2, band interpolation and Boltzmann transport, 5 runs (24 atoms): from 9 s (40 bands, 55 irreducible k-points) to 40 s (42 bands, 1,936 irreducible k-points) on 4 vCPUs (AMD EPYC), summing to 86 s.", "BoltzTraP2, band interpolation and Boltzmann transport, 2 runs (24 atoms, 42 bands): 1.9 min (5,016 irreducible k-points) and 16 min (14,178 irreducible k-points) on 32 vCPUs (Intel Xeon).", "Together these used 112 vCPU-hours."]}}